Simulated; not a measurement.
{"formula": "Cs2PuTa3O12", "space_group": "R-3m", "property": "band gap", "method": {"name": "HSE06, without phonons or spin–orbit coupling", "program": "dft", "known_error": "We have no test on such magnets, and in our tests on four magnetic dioxides of actinides HSE06 missed the measured gap by 0.3 eV on average."}, "notes": ["Whether the gap is direct is judged in the zone of the magnetic cell, which is twice as large as the crystal's primitive cell and folds its bands.", "Spin–orbit coupling, which is left out, splits a partly filled f shell, and may change this gap markedly.", "The remaining notes are on the crystal's structure and ground state.", "A partly filled 5f shell has several states in r²SCAN, and a calculation can end in one that is up to 0.1 eV per atom above the lowest, with another gap and another ranking of the magnetic orders.", "r²SCAN puts the filled 5f levels of plutonium too high and the empty ones too low, so the real gap may be much wider than r²SCAN's, as it was by 1.5 to 2 eV in our tests of three dioxides.", "r²SCAN can choose the wrong magnetic order, or give one to a crystal that really has none."], "caution": "The crystal's structure or ground state is in some doubt; see the notes after the results.", "structure": {"cell": {"a": 7.407, "c": 18.676}, "sites": [["Cs", "6c", 0, 0, 0.3843], ["Pu", "3a", 0, 0, 0], ["Ta", "9d", 0.5, 0, 0.5], ["O", "18h", 0.1244, 0.8756, 0.1852], ["O", "18h", 0.127, 0.873, 0.9384]], "relaxed_in": "r²SCAN", "starting_structure": "a calculated one from the Alexandria database"}, "values": {"band_gap_eV": 2.37, "gap_type": "indirect", "least_direct_gap_eV": 2.49, "band_gap_with_spin_orbit_eV": null}, "ground_state": {"method": "r²SCAN", "program": "dft", "energy_above_hull_meV_per_atom": 16, "band_gap_eV": 1.36, "band_gap_with_spin_orbit_eV": 1.21, "magnetic_order": "antiferromagnetic"}, "notes_on_the_results": {"notes": ["HSE06 with spin–orbit coupling isn't set up here for magnets. The change that the coupling makes in r²SCAN would leave a gap of 2.22 eV, but what it does to this partly filled shell there needn't hold in HSE06.", "The remaining notes are on the crystal's structure and ground state.", "The ground state's moments on plutonium are the spins alone, without the orbital moments that spin–orbit coupling brings. The real moments on plutonium, and their order, may be quite different, or they may vanish.", "The spins lie 7.4 Å or more apart and hardly couple, so they would be paramagnetic at all but the lowest temperatures.", "The ground state's band edges weren't searched for again with spin–orbit coupling, so its gap with that may be too wide."]}, "run_times": {"this_property": ["HSE06 single point with band energies (36 atoms, 16 k-points, bands at 4 k-points, spin-polarised): 6.6 min on 32 vCPUs (Intel Xeon).", "PBEsol+U single point, 2 runs (36 atoms, 4 k-points, spin-polarised): 21 to 29 s each on 4 vCPUs (Intel Xeon).", "PBEsol+U search for the lowest filling of the orbitals (36 atoms, 4 k-points, spin-polarised, light settings): 63 s on 4 vCPUs (Intel Xeon).", "HSE06 single point (36 atoms, 16 k-points, spin-polarised): 2.9 min on 16 vCPUs (AMD EPYC).", "Together these used 4.4 vCPU-hours."]}}